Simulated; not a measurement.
{"formula": "NbBO4", "space_group": "I-4", "property": "orbital make-up of the electronic states", "method": {"name": "r²SCAN, with Löwdin's projections of the states", "program": "our DFT code", "known_error": "In our tests on 61 crystals, our DFT code and VASP agreed within 0.05 eV on a centre and 1 point on a share nine times in ten, but another choice of orbitals often changes a share by 10 to 60% of itself, and typically moves a centre by 0.1 eV, or by 0.3 for an early metal's d and 0.7 for a metal's p."}, "notes": ["Our DFT code projects the states on free atoms' orbitals, made orthogonal by Löwdin's method, and our own script averages over energy, so counts and shares are approximate.", "A shell's centre is the mean energy of the middle 80% of its filled states, over all its element's atoms, and its marks are the means around their 10% and 90% points. Its count includes its share of the bonds, so a formally empty shell has one too.", "What a shell has below the lowest energy that is counted, as in the 2s bands of N, O and F, is left out, so its count can be short.", "Energies are from the valence-band top, and states are counted down to −12 eV. A shell may have gaps between its marks, so its centre is a mean and needn't be a level. Weight in a distant band can pull a mark far out, and the centre too.", "The shares of the highest filled and the lowest empty state are means over any states that are degenerate with them. Those within 0.3 eV can differ, since a flatter band nearby can outweigh that state.", "The rest of the states lies in shells that aren't named, such as most elements' outer s, or in no orbital, as between the atoms. Most metals' empty p shells aren't projected on, so their neighbours' counts and shares take in part of that weight.", "The remaining notes are on the crystal's structure and ground state.", "In a wide-gap oxide of Ti, V, Nb, Ta, Mo or W, the gap in r²SCAN is typically 0 to 15% below the measured edge of absorption, by our tests."], "values": {"filled_shells": {"Nb 4d": {"electrons_per_atom": 2.7, "centre_eV": -3.48, "lower_mark_eV": -6.1, "upper_mark_eV": -1.4}, "B 2p": {"electrons_per_atom": 0.9, "centre_eV": -5.13, "lower_mark_eV": -5.4, "upper_mark_eV": -4.1}, "O 2p": {"electrons_per_atom": 4.8, "centre_eV": -2.45, "lower_mark_eV": -5.8, "upper_mark_eV": -0.3}}, "shares_within_0.3_eV_of_the_valence_band_top_percent": {"O 2p": 98, "Nb 4d": 1, "the rest": 1}, "shares_within_0.3_eV_of_the_conduction_band_bottom_percent": {"Nb 4d": 66, "O 2p": 22, "B 2p": 4, "the rest": 8}, "shares_of_the_highest_filled_state_percent": {"O 2p": 99, "the rest": 1}, "shares_of_the_lowest_empty_state_percent": {"Nb 4d": 66, "O 2p": 19, "B 2p": 6, "the rest": 8}}, "structure": {"cell": {"a": 5.292, "c": 7.581}, "sites": [["Nb", "2a", 0, 0, 0], ["B", "2c", 0, 0.5, 0.25], ["O", "8g", 0.0471, 0.2795, 0.139]], "relaxed_in": "r²SCAN", "starting_structure": "a calculated one from the Alexandria database"}, "ground_state": {"method": "r²SCAN", "program": "our DFT code", "energy_above_hull_meV_per_atom": 161, "magnetic_order": "none"}, "notes_on_the_results": {"notes": ["The remaining notes are on the crystal's structure and ground state.", "The crystal lies 161 meV per atom above another structure of this formula, a measured one (COD 9012847) in space group I4_1/amd."]}, "run_times": {"this_property": ["Our DFT code, r²SCAN single point with density of states (6 atoms, 7×7×7 k-mesh, 15×15×15 k-mesh for the density of states): 14 s on 16 vCPUs (AMD EPYC)."]}}